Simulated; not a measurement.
{"formula": "TaFeRh2", "space_group": "P4/mmm", "property": "plasma frequency and Fermi velocity", "method": {"name": "r²SCAN", "program": "The DFT code and BoltzTraP2 26.3.1", "known_error": "In our tests on 28 metals, its plasma frequencies missed the measured ones by 13% in the median and were mostly too high, most of all in the magnets Fe and FeSn, at 1.7 and 2.6 times the measured."}, "notes": ["BoltzTraP2 interpolated the bands from 320 irreducible k-points. The sums over the Fermi surface are at 300 K, without spin–orbit coupling. The plasma frequency is Drude's, unscreened. All electrons are taken to have one mean free path λ, which isn't calculated. Correlations that make electrons heavier are left out.", "These are the figures of the magnetic order that is given, and can change much with that order.", "The remaining notes are on the crystal's structure and ground state.", "r²SCAN puts the magnetic metals Cr, Fe and Co too low in energy beside many of their compounds, so one that has been made can seem unstable, most of all where that element is among its competing phases.", "r²SCAN can give a metal moments that are too large, or that the real one lacks, and can choose the wrong order."], "values": {"plasma_frequency_eV": 4.83, "rms_fermi_velocity_1e5_m_per_s": 5.64, "resistivity_times_mean_free_path_1e-16_ohm_m2": 13.2, "lowest_plasma_frequency_eV": 4.64, "highest_plasma_frequency_eV": 5.19, "resistivity_times_mean_free_path_along_best_axis_1e-16_ohm_m2": 11.2, "resistivity_times_mean_free_path_along_worst_axis_1e-16_ohm_m2": 14.5, "spin_polarisation_of_current_percent": -43}, "structure": {"cell": {"a": 3.934, "c": 3.672}, "sites": [["Ta", "1a", 0, 0, 0], ["Fe", "1c", 0.5, 0.5, 0], ["Rh", "2e", 0, 0.5, 0.5]], "relaxed_in": "r²SCAN", "starting_structure": "a calculated one from the Alexandria database"}, "ground_state": {"method": "r²SCAN", "program": "dft", "energy_above_hull_meV_per_atom": 16, "magnetic_order": "ferromagnetic"}, "notes_on_the_results": {"notes": ["The plasma frequency is 4.64 eV in the ab plane and 5.19 along c, with a root mean square of 4.83.", "The resistivity times λ is 14.5 × 10⁻¹⁶ Ω m² in the ab plane and 11.2 along c, with a harmonic mean of 13.2.", "The mean plasma frequency is 2.57 eV for the majority spin and 4.09 eV for the minority spin, which add in squares. In these sums the two spins have 0.06 and 0.33 states per eV and atom, with root-mean-square velocities of 7.44 and 5.22 × 10⁵ m/s. With one relaxation time, the current's spin polarisation is 43%, in favour of the minority spin."]}, "run_times": {"this_property": ["r²SCAN single point with band energies, 3 runs (4 atoms, 3,718 k-points, spin-polarised): from 9 s (bands at 135 k-points) to 12 s (bands at 320 k-points) on 16 vCPUs (AMD EPYC), summing to 30 s.", "BoltzTraP2, band interpolation and Boltzmann transport, 2 runs (4 atoms, 12 bands): 19 s (320 irreducible k-points) and 20 s (135 irreducible k-points) on 4 vCPUs (AMD EPYC).", "Together these used 11 vCPU-minutes."]}}